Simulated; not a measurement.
{"formula": "Y3Ir2Ge2", "space_group": "Pbcm", "property": "Mössbauer parameters", "of": {"nucleus": "193Ir"}, "method": {"name": "r²SCAN", "program": "dft", "known_error": "These runs use the DFT code's usual PAW data, as the ground state did."}, "notes": ["The hyperfine field rests on the calculated magnetic order, leaves out its orbital and dipolar parts, which can be as large, and isn't given as a value. It has hardly been tested at this nucleus, and may be several times off.", "Spin–orbit coupling is left out, which can move the gradients at and beside Ir. In our tests it moved some heavy elements' by next to nothing, and Bi's in Bi₂Se₃ by over half.", "The gradients are those of the magnetic state, whose order, uneven filling of the orbitals or slight distortion can give a site a gradient or an asymmetry that the structure's symmetry forbids."], "caution": "The crystal's structure or ground state is in some doubt; see the notes after the results.", "structure": {"cell": {"a": 5.649, "b": 7.857, "c": 13.219}, "sites": [["Y", "4d", 0.1189, 0.2424, 0.25], ["Y", "8e", 0.3579, 0.6039, 0.103], ["Ir", "8e", 0.1492, 0.5291, 0.5898], ["Ge", "4c", 0.1116, 0.25, 0], ["Ge", "4d", 0.3714, 0.8887, 0.25]], "relaxed_in": "r²SCAN", "starting_structure": "a calculated one from the Alexandria database"}, "values": {"sites": {"Ir": {"isomer_shift_mm_per_s": 0.77, "quadrupole_splitting_mm_per_s": 4.51, "Vzz_1e21_V_per_m2": 29.1, "asymmetry": 0.18, "Vzz_axis": "at 89° to its shortest bond (to Ge)", "contact_hyperfine_field_T": null}}}, "ground_state": {"method": "r²SCAN", "program": "dft", "energy_above_hull_meV_per_atom": 0, "magnetic_order": "ferromagnetic", "kind_of_order_is_decided_in_this_method": false}, "notes_on_the_results": {"notes": ["The parameters are for atoms at rest. Velocities are for the γ ray of 73 keV. The splitting has the sign of eQVzz, for the ground level's tabulated quadrupole moment Q of +751 mb (Stone, IAEA, INDC(NDS)-0833, 2021).", "At Ir the calculation gives a contact hyperfine field of −0.5 T, counted as positive along the crystal's net spin moment.", "By Löwdin's projections in the DFT code, Ir's d orbitals hold 8.13 electrons, and dxy + dx²−y² − (dxz + dyz)/2 − dz² is −0.16, with z along the axis of Vzz. These counts move charge from anions to cations, so they compare only between sites with like neighbours, and to about 0.03 electron. A positive imbalance makes Vzz more positive, but uneven p orbitals, which aren't counted, often outweigh it.", "The isomer shift is against Ir metal, from the density at the nucleus by a straight line that is fitted to the measured shifts of 7 sites. So few sites make the known error itself unsure, and five of them are complex ions, which we calculated in salts of our own choice.", "The remaining notes are on the crystal's structure and ground state.", "The magnetic order is undecided, since a rougher run with opposed spins, which are slight within the atomic spheres, ended near or below parallel spins and wasn't followed up. DFT often gives a metal weak moments that the real one lacks, so this one's may not be real."]}, "run_times": {"this_property": ["r²SCAN single point with electric field gradients (28 atoms, 168 k-points, spin-polarised): 1.9 min on 16 vCPUs (Intel Xeon).", "r²SCAN single point with electric field gradients on a coarser k-mesh as a check (28 atoms, 108 k-points, spin-polarised): 93 s on 16 vCPUs (Intel Xeon).", "r²SCAN single point (28 atoms, 150 k-points, spin-polarised): 4.0 min on 16 vCPUs (Intel Xeon).", "Together these used 2.0 vCPU-hours."]}}